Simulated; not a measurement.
{"formula": "Sb2Se3", "space_group": "Pnma", "property": "self-trapping of a carrier as a small polaron", "of": {"carrier": "hole"}, "method": {"name": "r²SCAN+rVV10 supercell at one k-point, searched from several distortions in PBEsol, with the carrier's self-interaction avoided by taking its energy from an orbital of the distorted, neutral cell and its forces from a run with a twentieth of it", "program": "VASP 6.6.1, with our DFT code for the permittivities", "known_error": "In 34 cases in oxides and halides, of which only three were free holes, it agreed with measurement on whether a carrier traps itself."}, "notes": ["A starting distortion around a single atom was calculated for Se and Sb.", "Only a few of the crystal's bonds and sites were distorted, so a trap elsewhere isn't ruled out.", "The values leave out spin–orbit coupling.", "The remaining notes are on the crystal's structure and ground state.", "Without spin–orbit coupling, a narrow gap in r²SCAN+rVV10 of a compound of Sb, Te, Hg or Tl can be too wide as well as too narrow."], "structure": {"cell": {"a": 12.011, "b": 3.989, "c": 11.603}, "sites": [["Sb", "4c", 0.0302, 0.25, 0.1709], ["Sb", "4c", 0.3552, 0.25, 0.9615], ["Se", "4c", 0.0531, 0.25, 0.6287], ["Se", "4c", 0.2104, 0.25, 0.306], ["Se", "4c", 0.3721, 0.25, 0.5542]], "relaxed_in": "r²SCAN+rVV10", "starting_structure": "a measured one from the Crystallography Open Database"}, "values": {"trapping_energy_eV": 0.0}, "ground_state": {"method": "r²SCAN+rVV10", "program": "our DFT code", "energy_above_hull_meV_per_atom": 0, "magnetic_order": "none"}, "notes_on_the_results": {"notes": ["The supercell has 60 atoms, and its images lie 11.6 Å apart. In that cell, at one mean-value k-point, away from Γ, VASP relaxed six starting distortions with PBEsol, in which none bound the hole, and then the likeliest of them with r²SCAN+rVV10. In r²SCAN+rVV10, at that k-point, the undistorted cell's highest filled orbital is 78% on Se and 22% on Sb, counting only what lies within spheres about the atoms.", "No self-trapped hole was found. From the likeliest starting structure it spread too far to count as localised in both functionals, even when the forces that it exerts on the atoms were artificially increased. So the trapping energy is given as 0. A large polaron, wider than the cell, isn't ruled out."]}, "run_times": {"this_property": ["Our DFT code, r²SCAN single point (20 atoms, 20 k-points): 16 s on 4 vCPUs (AMD EPYC).", "Our DFT code, r²SCAN single point (20 atoms, 84 k-points): 13 s on 16 vCPUs (AMD EPYC).", "Our DFT code, r²SCAN single point with band energies, 3 runs (20 atoms, 20 k-points): from 10 s (bands at 41 k-points) to 18 s (bands at 59 k-points) on 16 vCPUs (AMD EPYC), summing to 44 s.", "Our DFT code, r²SCAN DFPT Γ-point phonons, permittivity and Born charges with their ground state (20 atoms, 40 k-points, 240-point k-mesh for the density and further k-points of its own for the field's response): 8.1 min on 16 vCPUs (AMD EPYC).", "Our DFT code, r²SCAN DFPT Γ-point phonons with their ground state (20 atoms, 162 k-points): 3.9 min on 16 vCPUs (AMD EPYC).", "pydefect, finite-size charge corrections: 4 s on 4 vCPUs (AMD EPYC)."]}}